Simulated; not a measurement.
{"formula": "Cs4MnS4", "space_group": "P4_2/nmc", "property": "magnetic ground state among collinear orders", "method": {"name": "r²SCAN+rVV10", "program": "dft", "known_error": "On insulators without a U in our tests, it told rightly whether a magnet has a net moment or is an antiferromagnet in 124 of 135, missed measured ordered moments by 0.4 μB on average, and gave an order to 9 of 22 that really have none. Its competing phases and elements may have used any of our builds. Put on one zero, their energies agreed within 0.13 meV per atom in nine of ten, but about one magnetic run in fifty ended in another state."}, "notes": ["The moments are spins alone, and a site's is that within a sphere whose radius is about 0.4 of its atom's shortest bond."], "caution": "Some of these results are doubtful; see the notes after them.", "values": {"magnetic_order": "ferromagnetic", "kind_of_order_is_decided_in_this_method": false, "net_moment_μB_per_formula_unit": 3.0, "magnetisation_T": 0.11, "site_moments_μB": {"Mn": 2.79, "S": -0.04}, "list_of_orders_from_another_structure_or_filling": [{"order": "spins opposed in all of the Mn–Mn pairs at 7.04 Å and half at 7.59 Å", "energy_meV_per_magnetic_atom": -0.6}, {"order": "parallel spins", "energy_meV_per_magnetic_atom": 0}, {"order": "spins opposed in none of the Mn–Mn pairs at 7.04 Å and 1/4 at 7.59 Å", "energy_meV_per_magnetic_atom": 9.5}, {"order": "spins opposed in none of the Mn–Mn pairs at 7.04 Å and half at 7.59 Å", "energy_meV_per_magnetic_atom": 18.4}]}, "structure": {"origin_choice": 2, "cell": {"a": 9.512, "c": 7.028}, "sites": [["Cs", "8g", 0.25, 0.0311, 0.6026], ["Mn", "2a", 0.75, 0.25, 0.75], ["S", "8g", 0.25, 0.5525, 0.0877]], "relaxed_in": "r²SCAN+rVV10", "starting_structure": "a calculated one from the Alexandria database"}, "ground_state": {"method": "r²SCAN+rVV10", "program": "dft", "energy_above_hull_meV_per_atom": 56}, "notes_on_the_results": {"notes": ["By their coarse meshes of k-points, the list's energies can be several meV off.", "The runs in the list of orders had another structure, spin state or filling of the orbitals than the ground state, so their energies don't measure the coupling of its spins.", "The magnetic order is undecided, since the lowest states are too close to rank with confidence. One of them has opposed spins and no net moment, and the values are for another.", "This is the lowest state found from eight collinear starts. The list's distances and energies, per Mn, are from rougher runs with fewer k-points, on the structure to which parallel spins first relaxed. With the two compared states relaxed and with the full k-points, the best other state (spins opposed in none of the pairs at 7.04 Å and half at 7.59 Å) lies within 0.1 meV per Mn of it. The gap depends on the order: in r²SCAN+rVV10 and on the same k-points, another state, with opposed spins and no net moment, has a gap that is 0.10 eV wider. The list leaves out further states, from +49 up.", "Parallel spins gain 61 meV per Mn on leaving the crystal's symmetry, under which the electrons share a degenerate level's orbitals equally. That comes from filling some of those orbitals rather than others, together with the distortion, and mostly from the filling if the atoms hardly move.", "A distortion to a lower symmetry strains the crystal by up to 1.1% and shifts atoms by up to 0.09 Å, which is averaged out in the structure that is given.", "Calculated moments can open a gap as narrow as this crystal's in one that is really a metal, as r²SCAN's do in TaSe₂, though a real gap may also be wider."]}}